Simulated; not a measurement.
{"formula": "WMoNiP3", "space_group": "C2/m", "property": "plasma frequency and Fermi velocity", "method": {"name": "r²SCAN", "program": "The DFT code and BoltzTraP2 26.3.1", "known_error": "In our tests on 28 metals, its plasma frequencies missed the measured ones by 13% in the median and were mostly too high, most of all in the magnets Fe and FeSn, at 1.7 and 2.6 times the measured."}, "notes": ["BoltzTraP2 interpolated the bands from 845 irreducible k-points. The sums over the Fermi surface are at 300 K, without spin–orbit coupling. The plasma frequency is Drude's, unscreened. All electrons are taken to have one mean free path λ, which isn't calculated. Correlations that make electrons heavier are left out."], "values": {"plasma_frequency_eV": 2.6, "rms_fermi_velocity_1e5_m_per_s": 2.97, "resistivity_times_mean_free_path_1e-16_ohm_m2": 23.3, "lowest_plasma_frequency_eV": 2.22, "highest_plasma_frequency_eV": 3.02, "resistivity_times_mean_free_path_along_best_axis_1e-16_ohm_m2": 18.1, "resistivity_times_mean_free_path_along_worst_axis_1e-16_ohm_m2": 29.7}, "structure": {"cell": {"a": 12.596, "b": 3.267, "c": 8.465, "beta": 105.19}, "sites": [["W", "4i", 0.1746, 0, 0.8738], ["Mo", "4i", 0.3235, 0, 0.6323], ["Ni", "2a", 0, 0, 0], ["Ni", "2d", 0, 0.5, 0.5], ["P", "4i", 0.0184, 0, 0.3101], ["P", "4i", 0.3177, 0, 0.3461], ["P", "4i", 0.3742, 0, 0.9385]], "relaxed_in": "r²SCAN", "starting_structure": "a calculated one, made by putting other elements into a structure from the Materials Project or the Crystallography Open Database and relaxing it with the learned potential PET-OMat"}, "ground_state": {"method": "r²SCAN", "program": "dft", "energy_above_hull_meV_per_atom": 66, "magnetic_order": "none"}, "notes_on_the_results": {"notes": ["The plasma frequency is 3.02 eV at 13° from [10−1], 2.50 at 10° from [101] and 2.22 along b, with a root mean square of 2.60. On their own k-mesh, these sums have 0.41 states per eV and atom at the Fermi level.", "The resistivity times λ is 18.1 × 10⁻¹⁶ Ω m² at 8° from [10−1], 25.1 at 15° from [101] and 29.7 along b, with a harmonic mean of 23.3."]}, "run_times": {"this_property": ["r²SCAN single point with band energies, 5 runs (12 atoms, 288 k-points): from 11 s (bands at 138 k-points) to 33 s (bands at 845 k-points) on 16 vCPUs, summing to 94 s.", "BoltzTraP2, band interpolation and Boltzmann transport, 3 runs (12 atoms, 7 bands): from 3 s (138 irreducible k-points) to 6 s (845 irreducible k-points) on 4 vCPUs (AMD EPYC), summing to 13 s.", "Together these used 26 vCPU-minutes."]}}